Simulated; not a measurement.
{"formula": "FeRu3", "space_group": "Pmmn", "property": "electric field gradients and quadrupole couplings", "method": {"name": "r²SCAN", "program": "dft", "known_error": "In our tests on 74 crystals, none a known magnet or with a U, 83 quadrupole couplings lay typically 10% from the measured ones, but small ones can be far off, and in four salts with nearly degenerate d orbitals Fe's Mössbauer splittings were mostly 1.6 to 3 times too large."}, "notes": ["The gradients are for atoms at rest. Vzz is the tensor's principal value of largest size. A coupling is the size of eQVzz/h, for the isotope's tabulated quadrupole moment Q (Stone, IAEA, INDC(NDS)-0833, 2021). A site's number counts its element's sites in the structure's order.", "The gradients are those of the magnetic state, whose order, uneven filling of the orbitals or slight distortion can give a site a gradient or an asymmetry that the structure's symmetry forbids. Where it makes a site's atoms differ, the largest is given. An NQR line leaves out the hyperfine field of that order, which would split it.", "The remaining notes are on the crystal's structure and ground state.", "r²SCAN puts the magnetic metals Cr, Fe and Co too low in energy beside many of their compounds, so one that has been made can seem unstable, most of all where that element is among its competing phases.", "r²SCAN can give a metal moments that are too large, or that the real one lacks, and can choose the wrong order."], "caution": "Some of these results are doubtful; see the notes after them.", "values": {"sites": {"Fe": {"Vzz_1e21_V_per_m2": -0.81, "asymmetry": 0.43}, "Ru1": {"Vzz_1e21_V_per_m2": 1.33, "asymmetry": 0.83, "Vzz_axis": "along c", "isotope": "101Ru", "quadrupole_coupling_size_MHz": 14.8, "highest_NQR_line_MHz": 4.04}, "Ru2": {"Vzz_1e21_V_per_m2": 1.46, "asymmetry": 0.04, "Vzz_axis": "at 55° to its shortest bond (to Fe)", "isotope": "101Ru", "quadrupole_coupling_size_MHz": 16.3, "highest_NQR_line_MHz": 4.88}}}, "structure": {"origin_choice": 2, "cell": {"a": 4.241, "b": 5.342, "c": 4.631}, "sites": [["Fe", "2a", 0.25, 0.25, 0.1616], ["Ru", "2b", 0.25, 0.75, 0.1585], ["Ru", "4e", 0.25, 0.5022, 0.6665]], "relaxed_in": "r²SCAN", "starting_structure": "a calculated one from the Alexandria database"}, "ground_state": {"method": "r²SCAN", "program": "dft", "energy_above_hull_meV_per_atom": 85, "magnetic_order": "antiferromagnetic"}, "notes_on_the_results": {"notes": ["At Ru2, a coarser mesh of k-points changes the gradient by 6%.", "By Löwdin's projections, Ru1's d orbitals hold 7.25 electrons, and dxy + dx²−y² − (dxz + dyz)/2 − dz² is +0.07, with z along the axis of Vzz; Ru2's d orbitals hold 7.27 electrons, and dxy + dx²−y² − (dxz + dyz)/2 − dz² is −0.02, with z along the axis of Vzz. These counts move charge from anions to cations, so they compare only between sites with like neighbours, and to about 0.03 electron. A positive imbalance makes Vzz more positive, but uneven p orbitals, which aren't counted, often outweigh it.", "At Fe, a coarser mesh of k-points may change the gradient by up to a quarter, or by 0.04 × 10²¹ V/m² where it is small.", "Where the asymmetry is near 1, Vzz's sign and axis say little."]}, "run_times": {"this_property": ["r²SCAN single point with electric field gradients, 2 runs (16 atoms, spin-polarised): 26 s (432 k-points) and 40 s (880 k-points) on 16 vCPUs (AMD EPYC).", "r²SCAN single point (16 atoms, 432 k-points, spin-polarised): 40 s on 16 vCPUs (AMD EPYC).", "Together these used 28 vCPU-minutes."]}}